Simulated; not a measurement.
{"formula": "Li2CO3", "space_group": "C2/c", "property": "relaxed structure and ground state", "method": {"name": "vdW-DF-cx", "program": "VASP 6.6.1", "in_general": "The crystal is relaxed with density functional theory in VASP, a plane-wave PAW code, using vdW-DF-cx, a nonlocal van der Waals functional, with spin. DFT starts from a learned potential's guess (PET-MAD or PET-OMat) where that lies near the starting structure, and from the starting structure too where the guess goes far. A few collinear magnetic orders are tried wherever a moment survives, and the relaxation keeps the starting symmetry unless such an order lowers it. All this is at 0 K, for perfectly ordered crystals, without zero-point energy, spin–orbit coupling or a Hubbard U. VASP gives the energies, forces and stresses, and our own optimiser moves the atoms and the cell, with the stress corrected for the finite cutoff."}, "values": {"volume_Å3_per_atom": 9.92, "density_g_per_cm3": 2.06, "formation_energy_eV_per_atom": -1.96, "band_gap_eV": 5.11, "least_direct_gap_eV": 5.23, "magnetic_order": "none"}, "structure": {"cell": {"a": 8.409, "b": 5.027, "c": 6.188, "beta": 114.52}, "sites": [["Li", "8f", 0.1971, 0.0515, 0.3355], ["C", "4e", 0, 0.5649, 0.25], ["O", "4e", 0, 0.82, 0.25], ["O", "8f", 0.1464, 0.4347, 0.3128]], "relaxed_in": "vdW-DF-cx", "starting_structure": "a measured one from the Crystallography Open Database", "before_relaxation": {"space_group": "C2/c", "cell": {"a": 8.353, "b": 4.974, "c": 6.189, "beta": 114.68}, "sites": [["Li", "8f", 0.1955, 0.0557, 0.3312], ["C", "4e", 0, 0.5676, 0.25], ["O", "4e", 0, 0.8231, 0.25], ["O", "8f", 0.1468, 0.4366, 0.3136]]}}, "measured": ["Measured at an unlisted temperature: a = 8.353 Å, b = 4.974 Å, c = 6.189 Å and β = 114.68° (Idemoto et al., Journal of Physics and Chemistry of Solids, 1998; COD 9009642). The relaxed volume is 1.9% larger. In the measured cell, the relaxed fractional coordinates put every atom within 0.04 Å of its measured place."], "notes_on_the_results": {"notes": ["Relaxed Li₂CO₃: space group C2/c, 12 atoms in the primitive cell, 9.92 Å³ per atom, 2.06 g/cm³", "Neighbours: Li has 4 O at 1.91 to 2.02 Å [LiO₄ tetrahedron, angles 94 to 116°]. C has 3 O (1 at 1.28 and 2 at 1.30 Å). O1 has 1 C at 1.28 Å and 2 Li at 1.91 Å. O2 has 1 C at 1.30 Å and 3 Li (1 at 1.97, 1 at 1.98 and 1 at 2.02 Å). The shortest Li–Li distance is 2.72 Å.", "Formation energy: −1.960 eV per atom, from bcc Li (space group Im-3m), graphite (space group P6_3/mmc) and O₂ molecules.", "Magnetism: no moments survive from a start with parallel spins.", "Band gap (vdW-DF-cx): 5.11 eV, indirect, from a point near k = (0, 0.67, 0) to a point near k = (0.25, 0, −0.09). The least direct gap is 5.23 eV, at a point near k = (0.29, 0, −0.14). Here k is in the reciprocal axes of the conventional cell."]}, "run_times": {"this_calculation": ["VASP, vdW-DF-cx single point, 2 runs (12 atoms): 55 s (180 k-points) and 62 s (45 k-points, spin-polarised, light settings) on 16 vCPUs.", "The learned potential PET-OMat, finite-difference Hessian to precondition DFT's relaxation (12 atoms): 13 s on 4 vCPUs (Intel Xeon).", "VASP, vdW-DF-cx relaxation (12 atoms, 45 k-points, 4 steps): 76 s on 16 vCPUs (AMD EPYC).", "VASP, vdW-DF-cx single point with band energies (12 atoms, 72 k-points, bands at 184 k-points): 69 s on 16 vCPUs (Intel Xeon).", "Together these used 71 vCPU-minutes."]}}